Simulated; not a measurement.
{"formula": "MnPtHfO6", "space_group": "P4_2nm", "property": "infrared spectrum", "method": {"name": "r²SCAN+U (U = 1.7 eV on Mn), from the harmonic vibrations at Γ and the Born charges, with those charges from Berry phases, and with the electronic permittivity in HSE06", "program": "dft", "known_error": "In our tests of r²SCAN on 200 measured infrared and Raman lines of 41 crystals, half of the frequencies were within 1.6% and nine in ten within 7%, soft ones worst, but no intensity was compared with a measurement; none of those tests was on a magnet."}, "notes": ["In our tests HSE06's electronic permittivity was 5% below the measured one in MnO, and 7 to 25% below PBEsol+U's in four oxides.", "By symmetry, the optical modes are 3B1 + 9B2, seen in Raman spectra alone; 8A1 + 14E, seen in both Raman and infrared spectra; and 3A2, seen in neither.", "Only a few kinds of bond are examined in naming a mode's motion, so it may also stretch others.", "The magnetic order has less symmetry than the atoms, and the modes are averaged over its domains, so any splitting that it causes is left out.", "The lines are at their harmonic, transverse frequencies. Stability away from Γ wasn't calculated. Intensities are areas, averaged over directions and for a mole of the formula as it's written. A relative one has the largest as 100, and is null where symmetry forbids the line. Brackets give the direction of the field that is absorbed. Only the main shares of the kinetic energy are given.", "The values leave out spin–orbit coupling.", "The remaining notes are on the crystal's structure and ground state.", "In our tests on oxides, the gap in r²SCAN with a U missed measured ones by 0.5 eV on average, and was about as often too wide as too narrow.", "r²SCAN+U can choose the wrong magnetic order, or give one to a crystal that really has none."], "caution": "Some of these results are doubtful; see the notes after them.", "values": {"infrared_active_lines": 22, "strongest_line_cm-1": 507, "its_intensity_km_per_mol": 2752, "total_intensity_km_per_mol": 9270, "highest_polar_longitudinal_frequency_cm-1": 781, "lines": [{"frequency_cm-1": 85, "symmetry": "E (⊥ c)", "relative_intensity": 0, "raman_active": true, "kinetic_energy": "Hf 84%"}, {"frequency_cm-1": 101, "symmetry": "B1", "relative_intensity": null, "raman_active": true, "kinetic_energy": "O 100%"}, {"frequency_cm-1": 139, "symmetry": "E (⊥ c)", "relative_intensity": 1, "raman_active": true, "kinetic_energy": "Pt 68%, O 15%"}, {"frequency_cm-1": 146, "symmetry": "B2", "relative_intensity": null, "raman_active": true, "kinetic_energy": "Hf 69%, Pt 22%"}, {"frequency_cm-1": 155, "symmetry": "E (⊥ c)", "relative_intensity": 12, "raman_active": true, "kinetic_energy": "Hf 57%, Pt 25%, O 15%"}, {"frequency_cm-1": 186, "symmetry": "B2", "relative_intensity": null, "raman_active": true, "kinetic_energy": "Pt 66%, Hf 23%"}, {"frequency_cm-1": 193, "symmetry": "A2", "relative_intensity": null, "raman_active": false, "kinetic_energy": "O 100%"}, {"frequency_cm-1": 196, "symmetry": "A1 (∥ c)", "relative_intensity": 10, "raman_active": true, "kinetic_energy": "Hf 60%, Pt 33%"}, {"frequency_cm-1": 232, "symmetry": "E (⊥ c)", "relative_intensity": 2, "raman_active": true, "kinetic_energy": "O 76%"}, {"frequency_cm-1": 263, "symmetry": "A2", "relative_intensity": null, "raman_active": false, "kinetic_energy": "O 100%"}, {"frequency_cm-1": 274, "symmetry": "E (⊥ c)", "relative_intensity": 3, "raman_active": true, "kinetic_energy": "O 60%, Pt 19%, Mn 19%"}, {"frequency_cm-1": 296, "symmetry": "E (⊥ c)", "relative_intensity": 0, "raman_active": true, "kinetic_energy": "O 85%"}, {"frequency_cm-1": 313, "symmetry": "E (⊥ c)", "relative_intensity": 0, "raman_active": true, "kinetic_energy": "Mn 62%, O 25%"}, {"frequency_cm-1": 317, "symmetry": "B1", "relative_intensity": null, "raman_active": true, "kinetic_energy": "O 100%"}, {"frequency_cm-1": 320, "symmetry": "B2", "relative_intensity": null, "raman_active": true, "kinetic_energy": "Mn 72%, O 23%"}, {"frequency_cm-1": 343, "symmetry": "A1 (∥ c)", "relative_intensity": 1, "raman_active": true, "kinetic_energy": "Mn 63%, Pt 20%"}, {"frequency_cm-1": 346, "symmetry": "E (⊥ c)", "relative_intensity": 29, "raman_active": true, "kinetic_energy": "Mn 61%, O 35%"}, {"frequency_cm-1": 351, "symmetry": "B1", "relative_intensity": null, "raman_active": true, "kinetic_energy": "O 100%"}, {"frequency_cm-1": 366, "symmetry": "A2", "relative_intensity": null, "raman_active": false, "kinetic_energy": "O 100%"}, {"frequency_cm-1": 452, "symmetry": "E (⊥ c)", "relative_intensity": 10, "raman_active": true, "kinetic_energy": "O 92%", "motion": "stretches Mn–O"}, {"frequency_cm-1": 501, "symmetry": "E (⊥ c)", "relative_intensity": 1, "raman_active": true, "kinetic_energy": "O 96%", "motion": "stretches Mn–O and Pt–O"}, {"frequency_cm-1": 507, "symmetry": "A1 (∥ c)", "relative_intensity": 100, "raman_active": true, "kinetic_energy": "O 68%, Mn 25%", "motion": "stretches Mn–O"}, {"frequency_cm-1": 519, "symmetry": "B2", "relative_intensity": null, "raman_active": true, "kinetic_energy": "O 95%", "motion": "stretches Mn–O and Pt–O"}, {"frequency_cm-1": 529, "symmetry": "E (⊥ c)", "relative_intensity": 0, "raman_active": true, "kinetic_energy": "O 96%"}, {"frequency_cm-1": 537, "symmetry": "A1 (∥ c)", "relative_intensity": 1, "raman_active": true, "kinetic_energy": "O 98%", "motion": "stretches Mn–O and Pt–O"}, {"frequency_cm-1": 573, "symmetry": "E (⊥ c)", "relative_intensity": 97, "raman_active": true, "kinetic_energy": "O 91%", "motion": "stretches Pt–O"}, {"frequency_cm-1": 583, "symmetry": "B2", "relative_intensity": null, "raman_active": true, "kinetic_energy": "O 93%", "motion": "stretches Mn–O and Pt–O"}, {"frequency_cm-1": 586, "symmetry": "A1 (∥ c)", "relative_intensity": 0, "raman_active": true, "kinetic_energy": "O 99%", "motion": "stretches Pt–O"}, {"frequency_cm-1": 628, "symmetry": "E (⊥ c)", "relative_intensity": 4, "raman_active": true, "kinetic_energy": "O 96%", "motion": "stretches Pt–O and Mn–O"}, {"frequency_cm-1": 644, "symmetry": "E (⊥ c)", "relative_intensity": 59, "raman_active": true, "kinetic_energy": "O 95%"}, {"frequency_cm-1": 646, "symmetry": "B2", "relative_intensity": null, "raman_active": true, "kinetic_energy": "O 85%", "motion": "stretches Pt–O and Mn–O"}, {"frequency_cm-1": 670, "symmetry": "A1 (∥ c)", "relative_intensity": 1, "raman_active": true, "kinetic_energy": "O 99%", "motion": "stretches Mn–O and Pt–O"}, {"frequency_cm-1": 683, "symmetry": "B2", "relative_intensity": null, "raman_active": true, "kinetic_energy": "O 96%"}, {"frequency_cm-1": 732, "symmetry": "A1 (∥ c)", "relative_intensity": 0, "raman_active": true, "kinetic_energy": "O 99%", "motion": "stretches Pt–O"}, {"frequency_cm-1": 735, "symmetry": "B2", "relative_intensity": null, "raman_active": true, "kinetic_energy": "O 96%", "motion": "stretches Pt–O"}, {"frequency_cm-1": 781, "symmetry": "A1 (∥ c)", "relative_intensity": 0, "raman_active": true, "kinetic_energy": "O 100%"}, {"frequency_cm-1": 790, "symmetry": "B2", "relative_intensity": null, "raman_active": true, "kinetic_energy": "O 98%"}]}, "structure": {"cell": {"a": 4.623, "c": 9.202}, "sites": [["Mn", "2a", 0, 0, 0], ["Pt", "2a", 0, 0, 0.3369], ["Hf", "2a", 0, 0, 0.6658], ["O", "4c", 0.1834, 0.1834, 0.1615], ["O", "4c", 0.1935, 0.1935, 0.8425], ["O", "4c", 0.208, 0.208, 0.5011]], "relaxed_in": "r²SCAN+U (U = 1.7 eV on Mn)", "starting_structure": "a calculated one from the Alexandria database"}, "ground_state": {"method": "r²SCAN+U", "program": "dft", "energy_above_hull_meV_per_atom": 67, "magnetic_order": "antiferromagnetic"}, "notes_on_the_results": {"notes": ["The second strongest line, at 573 cm⁻¹, is 97% as strong as the strongest, so a small error could make them change places.", "The Born charges, as means over directions and each element's atoms, are 4.75 for Mn, 2.91 for Pt, 6.20 for Hf and −2.31 for O. A line's dipole needn't follow from the mean Born charges, since their principal values run from 3.51 to 5.71 for Mn, from 1.54 to 3.79 for Pt and from −3.77 to −0.83 for O."]}, "run_times": {"this_property": ["r²SCAN+U finite-difference Γ-point phonons with their ground state (36 atoms, 72 k-points, spin-polarised): 70 min on 16 vCPUs (Intel Xeon).", "r²SCAN+U single point with Berry-phase polarisation, 55 runs (36 atoms, 128 k-points, spin-polarised): 2.2 to 9.6 min each on 16 vCPUs (Intel Xeon), summing to 3.5 h.", "HSE06 single point (36 atoms, 24 k-points, spin-polarised): 2.9 min on 16 vCPUs (Intel Xeon).", "HSE06 DFPT permittivity and Born charges with their ground state (36 atoms, 24 k-points, further k-points of its own for the field's response, spin-polarised): 75 min on 32 vCPUs (Intel Xeon).", "Together these used 116 vCPU-hours."]}}